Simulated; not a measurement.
{"material": "amorphous SiO₂/largely crystalline HfO₂ with an oxide layer of 75% Sr and 25% Sc", "family": "dipole layers between amorphous silica and largely crystalline hafnia", "design": {"dopant": "Sc", "codopant": "Sr", "share": 75}, "added_cations_1e14_per_cm2": {"Sc": 1.81, "Sr": 5.44}, "method": "Learned potentials made this structure. NEP89 quenched the two films, and PET-MAD relaxed them, and then, with every mass set to 25 u, melted the middle of the stack at 5000 K, held it at 3200 K for 4.5 ps, cooled it to 1400 K in 9 ps and then to 100 K, and relaxed it. r²SCAN at 500 eV (PAW, Γ point, dipole correction) then relaxed it for up to 12 steps, towards 0.12 eV/Å. Atoms tagged 0 stayed where the potentials put them, and those tagged 2 moved as one body. The undoped stacks' and crystalline oxides' values were calculated beforehand in the DFT code, with the same PAW files. A threshold shift is the vacuum step of a blank, which is the same stack with a layer of HfO₂, less this stack's.", "check_against_measurements": "This method missed its check: for six elements, differences between mean shifts were 0.32 V off, where 0.25 was allowed and predicting no change gives 0.44. That supports a large change's direction, and not its size. The other quantities are unchecked. Measured with Sc alone, in other stacks: −0.05 V for a whole film of its oxide, with fixed charge taken out (Adachi et al., ECS Transactions 11(4), 157, 2007). Measured with Sr alone, in other stacks: the most negative of five caps of unknown dose (Kirsch et al., Applied Physics Letters, 2008), whose shifts were 0.25 to 0.6 V in size (Sivasubramani et al., VLSI Symposium 2007).", "limits": "There is no silicon channel, gate metal or fixed charge, and the layer was put at the interface by hand. The potentials have no explicit long-range electrostatics. PET-MAD's energies favour large dipoles more than r²SCAN's do, so it probably exaggerates differences between layers. The slab's free faces can set its gap. The melt's height is fixed by an assumed volume for each oxide, which the added thickness mostly repeats.", "note": "This is one small glass. Its step scatters from glass to glass by 0.6 to 1.2 V, depending on the layer, so only the mean of many is a prediction. A state's shares are as the DFT code divides it among the atoms, and another division would give other shares.", "zero_of_the_shifts": "The blank only adds HfO₂ to HfO₂, which should shift nothing, yet its vacuum step lies 0.26 ± 0.05 V from that of the stack with no layer, for an unknown cause. So the zero of these shifts is unsure by about that much, and those from the blank were mostly more negative than the measured ones.", "threshold_shift_of_all_cells_V": {"mean": -0.955, "standard_error": 0.077, "cells": 127, "mean_from_the_stack_with_no_layer": -0.691}, "r2SCAN": {"vacuum_step_hafnia_less_silica_eV": -1.088, "slab_gap_eV": 4.158, "highest_filled_state_shares": {"Si": 0.01, "O": 0.95, "Hf": 0.02, "Sr": 0.01, "Sc": 0.01}, "lowest_empty_state_shares": {"Si": 0.0, "O": 0.4, "Hf": 0.59, "Sr": 0.0, "Sc": 0.0}, "threshold_shift_V": -0.764, "largest_force_left_eV_per_angstrom": 0.087, "dopants": {"Sc": {"effective_coordination_number": 4.78, "oxygen_bond_angstrom": 2.066, "share_of_its_oxygens_on_Si": 0.44, "share_of_its_oxygens_on_Hf": 0.56}, "Sr": {"effective_coordination_number": 4.81, "oxygen_bond_angstrom": 2.528, "share_of_its_oxygens_on_Si": 0.42, "share_of_its_oxygens_on_Hf": 0.65}}, "Si_O_Si_bridges": 42, "oxygens_on_one_Si": 12, "O_O_bonds": 0}, "structure_from_the_learned_potentials": {"cell_angstrom": [10.5, 10.5, 29.0], "elements": "Si Si Si O O O O O Si O O O O O O O O O Si O Si O O O Si O O O O O Si O Si O O Si Si O Si Si Si O O O Si O O O Si O O Si O Si Si O O O O O O O O Si O O O Si Si O Si Si Hf O O Hf Hf O Hf O O O O O O Hf O Hf O Hf Hf O O Hf Hf O O O O Hf O O Hf O O O O Hf Hf Hf O Hf O O O O O Hf O O O O O Hf O Hf Hf O Hf O O O Hf O Hf O O O O O Hf O O O O O Sr Sc O O O Sr Sr O O O Sr O Sr Sr Sc", "tags": "10100011001001011011010010101011010110001111011001101101000110010101100012212221222112122222121212221112112111221111212111212122111122222121112111111111111111111", "positions_angstrom": [[5.473, 8.395, 13.591], [5.356, 6.507, 5.91], [5.457, 1.737, 9.243], [4.18, 5.397, 5.749], [1.628, 4.806, 5.677], [1.114, 8.47, 7.844], [4.742, 2.741, 10.295], [6.668, 4.046, 11.446], [8.049, 5.33, 6.121], [6.78, 2.412, 8.574], [7.886, 0.99, 12.726], [6.089, 2.103, 6.057], [2.906, 4.525, 7.973], [2.334, 2.63, 15.605], [0.042, 10.028, 6.045], [10.209, 10.5, 12.206], [9.541, 3.611, 12.021], [6.75, 5.894, 5.316], [3.328, 5.504, 9.174], [7.891, 9.607, 10.863], [1.043, 8.726, 6.251], [5.659, 8.268, 9.733], [2.514, 9.02, 5.692], [9.442, 9.755, 8.378], [0.186, 1.833, 9.552], [4.476, 9.098, 7.596], [5.784, 6.817, 13.335], [7.927, 3.803, 6.63], [1.145, 8.252, 13.872], [8.487, 1.21, 6.826], [10.007, 4.349, 10.72], [1.372, 1.179, 10.476], [0.017, 8.71, 9.001], [0.167, 5.787, 11.296], [3.513, 2.834, 6.036], [1.075, 10.345, 11.34], [8.751, 0.414, 11.527], [0.571, 7.324, 5.591], [4.574, 1.642, 6.409], [4.758, 7.742, 8.43], [5.184, 4.23, 10.95], [9.263, 1.307, 10.208], [5.764, 0.428, 10.169], [5.794, 1.679, 17.39], [0.358, 5.767, 6.03], [0.368, 3.423, 9.697], [0.809, 9.138, 10.312], [5.62, 6.753, 7.492], [9.351, 6.058, 8.556], [2.387, 5.218, 10.43], [8.885, 5.015, 9.707], [4.083, 9.208, 6.015], [4.842, 5.283, 9.748], [1.726, 5.967, 11.705], [9.804, 0.37, 7.249], [9.646, 7.415, 9.352], [4.896, 7.964, 5.29], [0.142, 5.61, 7.651], [4.504, 1.344, 8.014], [5.666, 9.299, 12.204], [1.918, 5.409, 13.229], [0.369, 1.413, 7.953], [4.37, 0.25, 5.591], [6.713, 1.938, 18.681], [9.456, 5.36, 5.295], [2.466, 7.421, 11.75], [3.315, 7.041, 8.596], [2.414, 8.527, 12.979], [6.267, 9.456, 10.689], [8.207, 6.273, 7.442], [3.06, 4.377, 6.349], [7.349, 2.369, 7.038], [2.443, 4.302, 16.546], [9.917, 5.117, 23.653], [6.42, 7.924, 23.709], [8.126, 5.019, 19.636], [1.171, 9.075, 23.278], [9.919, 10.367, 23.655], [8.168, 3.824, 23.282], [6.694, 3.566, 18.991], [1.169, 7.605, 21.887], [1.167, 5.08, 21.695], [2.918, 5.117, 23.649], [9.867, 6.219, 20.053], [9.893, 7.081, 16.266], [2.919, 1.241, 22.179], [4.187, 4.568, 15.254], [8.171, 9.074, 23.282], [6.416, 2.674, 23.71], [6.418, 1.238, 22.184], [1.168, 3.825, 23.277], [8.166, 2.353, 21.896], [6.4, 6.02, 20.056], [2.92, 6.491, 22.179], [9.016, 5.076, 16.105], [4.677, 10.33, 21.696], [9.824, 8.913, 19.885], [2.92, 7.927, 23.705], [4.674, 5.081, 21.697], [4.669, 3.825, 23.28], [2.574, 6.565, 15.958], [2.948, 0.366, 19.845], [9.926, 7.563, 18.239], [8.169, 7.604, 21.893], [8.412, 8.941, 17.779], [1.154, 8.693, 18.048], [8.168, 5.078, 21.699], [2.806, 7.485, 17.785], [10.092, 2.226, 18.13], [0.979, 10.137, 19.532], [4.671, 7.605, 21.891], [9.917, 1.239, 22.182], [9.653, 3.666, 19.514], [9.987, 1.006, 20.028], [4.167, 3.677, 17.765], [4.29, 4.418, 12.29], [8.168, 10.328, 21.7], [5.629, 3.539, 16.168], [6.418, 5.115, 23.656], [8.41, 6.017, 17.955], [2.925, 4.908, 19.996], [6.012, 2.209, 14.835], [1.167, 10.33, 21.695], [8.1, 9.967, 19.519], [9.922, 7.926, 23.705], [4.375, 9.293, 19.813], [4.672, 9.075, 23.28], [1.167, 2.354, 21.888], [0.982, 4.785, 19.605], [4.057, 9.15, 17.795], [6.437, 1.103, 20.034], [1.366, 3.369, 18.19], [6.42, 6.488, 22.183], [4.669, 2.355, 21.89], [9.918, 6.49, 22.181], [6.419, 10.365, 23.658], [2.92, 10.367, 23.648], [6.212, 9.027, 14.861], [2.917, 2.677, 23.703], [2.35, 10.012, 12.282], [4.749, 4.889, 19.35], [3.067, 7.844, 19.913], [9.919, 2.676, 23.707], [9.374, 5.499, 14.229], [0.831, 0.73, 17.839], [0.638, 4.736, 15.835], [6.402, 7.64, 17.185], [4.016, 5.73, 13.725], [6.355, 8.956, 19.559], [9.232, 3.028, 16.48], [8.14, 1.215, 18.224], [7.513, 0.5, 15.528], [7.945, 5.76, 12.404], [3.814, 8.324, 13.796], [6.987, 4.933, 15.988], [1.217, 6.147, 18.23], [0.452, 3.238, 13.952], [4.501, 6.328, 18.054], [5.724, 1.875, 12.583], [3.216, 1.139, 17.343], [0.746, 6.6, 14.898]]}, "structure_after_r2SCAN": {"cell_angstrom": [10.5, 10.5, 29.0], "elements": "Si Si Si O O O O O Si O O O O O O O O O Si O Si O O O Si O O O O O Si O Si O O Si Si O Si Si Si O O O Si O O O Si O O Si O Si Si O O O O O O O O Si O O O Si Si O Si Si Hf O O Hf Hf O Hf O O O O O O Hf O Hf O Hf Hf O O Hf Hf O O O O Hf O O Hf O O O O Hf Hf Hf O Hf O O O O O Hf O O O O O Hf O Hf Hf O Hf O O O Hf O Hf O O O O O Hf O O O O O Sr Sc O O O Sr Sr O O O Sr O Sr Sr Sc", "tags": "10100011001001011011010010101011010110001111011001101101000110010101100012212221222112122222121212221112112111221111212111212122111122222121112111111111111111111", "positions_angstrom": [[5.434, 8.347, 13.584], [5.356, 6.507, 5.91], [5.46, 1.72, 9.241], [4.18, 5.397, 5.749], [1.628, 4.806, 5.677], [1.114, 8.47, 7.844], [4.688, 2.697, 10.274], [6.617, 3.943, 11.433], [8.049, 5.33, 6.121], [6.78, 2.412, 8.574], [7.842, 0.974, 12.674], [6.089, 2.103, 6.057], [2.906, 4.525, 7.973], [2.361, 2.42, 15.471], [0.042, 10.028, 6.045], [10.166, 10.495, 12.194], [9.532, 3.544, 11.95], [6.75, 5.894, 5.316], [3.335, 5.502, 9.169], [7.898, 9.596, 10.82], [1.043, 8.726, 6.251], [5.668, 8.249, 9.718], [2.514, 9.02, 5.692], [9.442, 9.755, 8.378], [0.19, 1.835, 9.547], [4.476, 9.098, 7.596], [5.612, 6.741, 13.369], [7.927, 3.803, 6.63], [1.142, 8.158, 13.951], [8.487, 1.21, 6.826], [10.007, 4.342, 10.695], [1.356, 1.161, 10.489], [0.017, 8.71, 9.001], [0.158, 5.775, 11.287], [3.513, 2.834, 6.036], [1.041, 10.323, 11.346], [8.722, 0.412, 11.482], [0.571, 7.324, 5.591], [4.574, 1.642, 6.409], [4.758, 7.742, 8.43], [5.132, 4.168, 10.952], [9.261, 1.3, 10.176], [5.764, 0.406, 10.168], [5.762, 1.36, 17.291], [0.358, 5.767, 6.03], [0.391, 3.425, 9.674], [0.806, 9.112, 10.322], [5.62, 6.753, 7.492], [9.351, 6.058, 8.556], [2.377, 5.234, 10.412], [8.88, 5.001, 9.688], [4.083, 9.208, 6.015], [4.836, 5.249, 9.759], [1.719, 5.935, 11.703], [9.804, 0.37, 7.249], [9.649, 7.413, 9.346], [4.896, 7.964, 5.29], [0.142, 5.61, 7.651], [4.504, 1.344, 8.014], [5.682, 9.212, 12.18], [1.871, 5.274, 13.185], [0.369, 1.413, 7.953], [4.37, 0.25, 5.591], [6.733, 1.545, 18.554], [9.456, 5.36, 5.295], [2.492, 7.372, 11.856], [3.315, 7.041, 8.596], [2.393, 8.514, 13.054], [6.275, 9.43, 10.676], [8.207, 6.273, 7.442], [3.06, 4.377, 6.349], [7.349, 2.369, 7.038], [2.452, 4.074, 16.447], [9.944, 4.538, 23.535], [6.448, 7.345, 23.59], [8.186, 4.566, 19.51], [1.198, 8.496, 23.159], [9.946, 9.788, 23.536], [8.195, 3.246, 23.164], [6.801, 3.171, 18.797], [1.196, 7.027, 21.769], [1.194, 4.502, 21.577], [2.945, 4.539, 23.531], [9.937, 5.778, 19.93], [9.835, 6.753, 16.126], [2.946, 0.663, 22.061], [4.246, 4.315, 15.242], [8.198, 8.496, 23.164], [6.443, 2.096, 23.591], [6.445, 0.66, 22.066], [1.196, 3.247, 23.159], [8.194, 1.775, 21.777], [6.463, 5.586, 19.946], [2.947, 5.913, 22.061], [9.054, 4.748, 16.011], [4.704, 9.752, 21.578], [9.935, 8.465, 19.744], [2.947, 7.349, 23.586], [4.701, 4.503, 21.579], [4.696, 3.246, 23.161], [2.661, 6.318, 15.732], [3.023, 0.23, 19.783], [9.987, 7.185, 18.109], [8.197, 7.026, 21.775], [8.507, 8.584, 17.658], [1.12, 8.381, 17.727], [8.195, 4.499, 21.581], [2.843, 7.324, 17.56], [10.167, 1.833, 18.07], [1.148, 9.651, 19.401], [4.699, 7.027, 21.773], [9.944, 0.66, 22.064], [9.753, 3.266, 19.432], [10.016, 0.505, 19.896], [4.174, 3.506, 17.761], [4.239, 4.337, 12.288], [8.195, 9.75, 21.581], [5.683, 3.317, 16.174], [6.445, 4.537, 23.538], [8.489, 5.623, 17.87], [2.935, 5.146, 19.983], [6.082, 2.063, 14.794], [1.194, 9.752, 21.577], [8.22, 9.573, 19.379], [9.949, 7.348, 23.587], [4.459, 9.211, 19.532], [4.7, 8.496, 23.162], [1.194, 1.775, 21.77], [1.052, 4.5, 19.474], [4.082, 8.982, 17.502], [6.399, 0.674, 19.88], [1.446, 3.075, 18.102], [6.447, 5.91, 22.065], [4.697, 1.777, 21.772], [9.945, 5.911, 22.063], [6.446, 9.786, 23.54], [2.947, 9.789, 23.53], [6.31, 8.902, 14.799], [2.944, 2.099, 23.585], [2.272, 9.984, 12.328], [4.719, 4.729, 19.282], [2.875, 8.049, 19.632], [9.946, 2.098, 23.588], [9.386, 5.208, 14.14], [0.965, 0.399, 17.788], [0.67, 4.493, 15.716], [6.493, 7.402, 17.009], [3.93, 5.585, 13.81], [6.399, 8.627, 19.323], [9.32, 2.675, 16.392], [8.174, 0.858, 18.102], [7.633, 0.382, 15.344], [7.848, 5.602, 12.458], [3.805, 8.514, 13.861], [7.02, 4.706, 15.886], [1.308, 5.832, 18.037], [0.435, 2.987, 13.846], [4.531, 6.219, 18.026], [5.627, 1.806, 12.575], [3.224, 0.903, 17.142], [0.707, 6.369, 14.772]]}, "run_times": ["melt and quench of 2 cells with the learned potential PET-MAD, 64 runs (161 atoms): 1,983 to 5,101 s each on 4 vCPUs (AMD EPYC, Intel Xeon).", "r²SCAN relaxation, 127 runs (161 atoms): 94 to 748 s each on 16 vCPUs (AMD EPYC, Intel Xeon).", "HSE06 single point, 4 runs (161 atoms): 388 to 964 s each on 16 vCPUs (AMD EPYC, Intel Xeon)."]}